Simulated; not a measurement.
{"formula": "Ti5S8", "space_group": "Cm", "property": "band gap", "method": {"name": "HSE06, without phonons or spin–orbit coupling", "program": "dft", "known_error": "In our tests HSE06 left no gap in two magnets that are measured to have one of about 1 eV or more."}, "notes": ["The calculation keeps the crystal's symmetry, so it could miss a gap that needs orbitals or charges to order, or atoms to pair.", "The remaining notes are on the crystal's structure and ground state.", "Without a U, r²SCAN+rVV10 can turn an insulating sulfide or selenide with moments into a metal, as r²SCAN did GaV₄S₈ in our tests, though most such metals had no gap in HSE06 either."], "caution": "Some of these results are doubtful; see the notes after them.", "values": {"band_gap_eV": 0.0, "sizes_of_the_largest_moments_within_atomic_spheres_μB": {"Ti": 0.83}}, "structure": {"cell": {"a": 23.906, "b": 3.416, "c": 5.927, "beta": 103.83}, "sites": [["Ti", "2a", 0, 0, 0], ["Ti", "2a", 0.1201, 0, 0.4598], ["Ti", "2a", 0.2535, 0, 0.5898], ["Ti", "2a", 0.5038, 0, 0.5039], ["Ti", "2a", 0.7525, 0, 0.1034], ["S", "2a", 0.0654, 0, 0.7435], ["S", "2a", 0.1888, 0, 0.2016], ["S", "2a", 0.3107, 0, 0.9859], ["S", "2a", 0.4411, 0, 0.7774], ["S", "2a", 0.5653, 0, 0.2224], ["S", "2a", 0.6876, 0, 0.6989], ["S", "2a", 0.8136, 0, 0.4874], ["S", "2a", 0.943, 0, 0.2826]], "relaxed_in": "r²SCAN+rVV10", "starting_structure": "a calculated one from the Alexandria database"}, "ground_state": {"method": "r²SCAN+rVV10", "program": "dft", "energy_above_hull_meV_per_atom": 41, "band_gap_eV": 0.0, "magnetic_order": "antiferromagnetic"}, "notes_on_the_results": {"notes": ["HSE06's run for the gap ends with other moments than the ground state's: the moment on one Ti goes from 0.00 to 0.43 μB.", "The remaining notes are on the crystal's structure and ground state.", "Another structure of this formula, one from the Materials Project in space group C2/m, lies 38 meV per atom below the crystal.", "Only some starts reach its moments, and DFT often gives such a metal moments that the real one lacks, so this one's may not be real."]}, "run_times": {"this_property": ["HSE06 single point with band energies, 2 runs (26 atoms, 36 k-points, bands at 13 k-points, spin-polarised): 1.9 to 2.7 h each on 32 vCPUs (AMD EPYC).", "PBEsol+U single point, 4 runs (26 atoms, 9 k-points, spin-polarised): 43 to 82 s each on 4 vCPUs (AMD EPYC), summing to 4.3 min.", "PBEsol+U search for the lowest filling of the orbitals (26 atoms, 9 k-points, spin-polarised, light settings): 8.2 min on 4 vCPUs (AMD EPYC).", "PBEsol+U single point, 2 runs (26 atoms, 9 k-points, spin-polarised): 2.1 to 3.0 min each on 4 vCPUs (AMD EPYC).", "Together these used 148 vCPU-hours."]}}